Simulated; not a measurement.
{"formula": "Cr6US8", "space_group": "R-3", "property": "band gap", "method": {"name": "HSE06, without phonons or spin–orbit coupling", "program": "dft", "known_error": "In our tests HSE06 gave no result for about one crystal in 500."}, "notes": ["The remaining notes are on the crystal's structure and ground state.", "A partly filled 5f shell has several states in r²SCAN, and a calculation can end in one that is up to 0.1 eV per atom above the lowest, with another gap and another ranking of the magnetic orders.", "The ground state's moments on uranium are the spins alone, without the orbital moments that spin–orbit coupling brings. The real moments on uranium, and their order, may be quite different, or they may vanish.", "r²SCAN puts the filled 5f levels of uranium too high and the empty ones too low, which can close a gap.", "Without a U, r²SCAN can turn an insulating sulfide or selenide with moments into a metal, as r²SCAN did GaV₄S₈ in our tests, though most such metals had no gap in HSE06 either.", "r²SCAN can give a metal moments that are too large, or that the real one lacks, and can choose the wrong order.", "r²SCAN's large moments on Cr made several metals' volumes over 5% too large in our tests.", "r²SCAN puts the magnetic metals Cr, Fe and Co too low in energy beside many of their compounds, so this crystal's energy above the hull may be too high."], "caution": "The crystal's structure or ground state is in some doubt; see the notes after the results.", "values": {"band_gap_eV": null}, "structure": {"cell": {"a": 9.132, "c": 11.319}, "sites": [["Cr", "18f", 0.0228, 0.1946, 0.3931], ["U", "3a", 0, 0, 0], ["S", "6c", 0, 0, 0.2489], ["S", "18f", 0.0113, 0.3899, 0.2504]], "relaxed_in": "r²SCAN", "starting_structure": "a guess, made by putting other elements into another crystal's structure, and relaxing or resizing it with learned potentials"}, "ground_state": {"method": "r²SCAN", "program": "dft", "energy_above_hull_meV_per_atom": 56, "band_gap_eV": 0.0, "band_gap_with_spin_orbit_eV": 0.0, "magnetic_order": "antiferromagnetic"}, "notes_on_the_results": {"notes": ["HSE06 gave no result. The electrons did not reach self-consistency.", "The remaining notes are on the crystal's structure and ground state.", "In its magnetic order, a distortion strains the crystal by up to 1.2% and shifts atoms by up to 0.08 Å, which is averaged out in the structure that is given.", "Spin–orbit coupling takes the ground state's density of states at the Fermi level from 0.21 to 0.26 per eV per atom."]}, "run_times": {"this_property": ["HSE06 single point with band energies, with its SCF unconverged, 3 runs (30 atoms, 3×3×3 k-mesh, spin-polarised): from 2.6 min (bands at 10 k-points) to 4.3 min (bands at 7 k-points) on 32 vCPUs, summing to 11 min.", "HSE06 single point with band energies, 2 runs (30 atoms, 3×3×3 k-mesh, bands at 10 k-points, spin-polarised): 50 to 73 min each on 32 vCPUs.", "PBEsol+U single point, with its SCF unconverged, 2 runs (30 atoms, 8 k-points, spin-polarised): 3.8 to 5.0 min each on 4 vCPUs (AMD EPYC).", "PBEsol+U single point (30 atoms, 8 k-points, spin-polarised): 2.5 min on 16 vCPUs (AMD EPYC).", "PBEsol+U single point (30 atoms, 8 k-points, spin-polarised): 67 s on 4 vCPUs (Intel Xeon).", "PBEsol+U search for the lowest filling of the orbitals (30 atoms, 8 k-points, spin-polarised, light settings): 3.5 min on 16 vCPUs (AMD EPYC).", "Together these used 74 vCPU-hours."]}}